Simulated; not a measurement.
{"formula": "NaY2OsO6", "space_group": "P2_1/c", "property": "effective masses", "method": {"name": "r²SCAN without spin–orbit coupling or phonons, as the bare bands' conductivity masses, averaged over each edge's carriers at 300 K", "program": "The DFT code and BoltzTraP2 26.3.1"}, "notes": ["A carrier's mass is the harmonic mean over directions.", "The distance to the next band is the least at one k-point, among the states within 0.1 eV of the edge.", "Spin–orbit coupling on its heavy atoms can change the masses markedly.", "The moments are held in their order, which a real crystal may have lost at 300 K. Another order, even of nearly the same energy, can halve or double a heavy mass.", "Coordinates of k are in the reciprocal axes of the conventional cell.", "The remaining notes are on the crystal's structure and ground state.", "With spin–orbit coupling a gap in r²SCAN is usually too narrow, so it needn't be nearer the real one than the gap without.", "The magnetic orders were compared without spin–orbit coupling, which is strong on Os, and can change which is lowest.", "r²SCAN can choose the wrong magnetic order, or give one to a crystal that really has none."], "caution": "Some of these results are doubtful; see the notes after them.", "structure": {"cell": {"a": 5.386, "b": 5.781, "c": 9.412, "beta": 123.14}, "sites": [["Na", "2a", 0, 0, 0], ["Y", "4e", 0.2159, 0.0712, 0.7414], ["Os", "2d", 0.5, 0, 0.5], ["O", "4e", 0.1468, 0.1736, 0.4448], ["O", "4e", 0.2523, 0.7179, 0.4146], ["O", "4e", 0.4128, 0.0705, 0.2723]], "relaxed_in": "r²SCAN", "starting_structure": "a calculated one from the Open Quantum Materials Database"}, "values": {"electron_mass_mₑ": 6.5, "electron_masses_by_direction_mₑ": {"along b": 4.0, "at 7° from a": 7.1, "at 7° from the normal to the ab plane": 14}, "electron_density_of_states_mass_mₑ": 6.9, "effective_density_of_conduction_states_at_300_K_per_cm3": 4.5e+20, "conduction_bottom_at": "zone-boundary point k = (0, 0, 0.5)", "distance_to_the_next_conduction_band_of_its_spin_eV": 0.08, "hole_mass_mₑ": 5.2, "hole_masses_by_direction_mₑ": {"along b": 2.6, "at 7° from the normal to the bc plane": 8.6, "at 7° from c": 13}, "hole_density_of_states_mass_mₑ": 5.8, "effective_density_of_valence_states_at_300_K_per_cm3": 3.5e+20, "valence_top_at": "zone-boundary point k = (0.5, 0.5, 0)", "distance_to_the_next_valence_band_of_its_spin_eV": 0.02}, "ground_state": {"method": "r²SCAN", "program": "dft", "energy_above_hull_meV_per_atom": 14, "magnetic_order": "antiferromagnetic"}, "notes_on_the_results": {"notes": ["The gap of these bands, 1.50 eV, is well under HSE06's, 2.74, so their edges may be other states than the real ones, or have other shapes.", "The remaining notes are on the crystal's structure and ground state.", "Without a U, the gap in r²SCAN of a compound with moments on an open d shell can be several times too narrow."], "on_the_method": {"known_error": "We have no test on magnets or on bands as narrow as its electrons' and holes', whose masses depend strongly on the functional, and whose real carriers often hop as small polarons."}}, "run_times": {"this_property": ["r²SCAN single point with band energies, 5 runs (20 atoms, 160 k-points, spin-polarised): from 56 s (bands at 32 k-points) to 2.2 min (bands at 320 k-points) on 16 vCPUs, summing to 8.0 min.", "BoltzTraP2, band interpolation and Boltzmann transport (20 atoms, 12 bands, 415 irreducible k-points): 17 s on 4 vCPUs (AMD EPYC).", "Together these used 2.2 vCPU-hours."]}}